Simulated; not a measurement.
{"fragment": "N2O", "formula": "N2O", "covered_by": "hfac*, 3 in the cell, or 1.9 a nm²", "abbreviations": {"hfac": "hexafluoroacetylacetonate, C5HO2F6"}, "face": "Ir(111)", "about": "Part of a network of reactions for the thermal atomic layer deposition of Ir on itself. The slab was cut from the crystal at rev-vdW-DF2's lattice (a = 3.859 Å), and is 11.1 Å thick, with its lowest 67% of atoms held. In rev-vdW-DF2's tests of this slab with Cl, CO and an adatom, a finer k-mesh than the energies' moved an energy of adsorption by up to 0.02 eV (1.0%), a wider cell (where the site was the same) by 0.05 eV (2.3%), and more held layers by 0.06 eV (2.9%), where the percentages are of those energies' mean size.", "method": "Plane-wave PAW DFT in our DFT code. rev-vdW-DF2 made the structures and vibrations, from starts that learned potentials proposed, and r²SCAN+rVV10, optB88-vdW and RPBE are single points on those structures. optB88-vdW is close kin to rev-vdW-DF2, so their agreement shows little. RPBE has no dispersion, so it binds large fragments too weakly, to the slab and to each other. A star marks what is adsorbed. Energies are electronic, with no zero-point energy unless they say so. PET-MAD ran with D3 dispersion. The slab is Ir150, with its lowest 100 atoms held, in a cell of 1.61 nm² by 30 Å, with a dipole correction. Its k-mesh is 2×2 shifted for structures and 3×3 shifted for energies, which are extrapolated from a Gaussian smearing of 0.2 eV. Each energy had a search for lower electronic states. rev-vdW-DF2's also tested for a magnet, and the other methods have spin only where it found one. In a bond or a structure the slab's atoms are marked (s) and the layer's (l), and z is from the slab's highest atom under the layer alone. Atoms count as bonded within 1.22 times the sum of their covalent radii plus 0.1 Å, and hollows of different stacking aren't told apart. Wavenumbers are with the slab held still, so by the reduced mass the stretch of a bond to one of its atoms is too low, by up to about half where that atom is much the lighter. The layer is held still too, so the stretch of a heavy atom's bond to one of its light atoms can be several times too low. The layer's copies are spectators, and whatever the equation names is added to them. Every structure has that same count, which stay whole on the slab but are arranged anew, and its energy is taken against the layer alone, as its own search arranged it, which needn't be the lowest way. What is added can squeeze the spectators into the rest of a small cell, which can cost more than on a wide face at this coverage. Only a metal atom that is added, bare or in a complex, may bond to spectators, and not if one of its ligands is their like. Any other bond to one counts as another species, and so as another step. Whether such a layer would form, or last at a process's temperature, isn't tested here.", "the_layer_alone_in_rev-vdW-DF2": {"copies_by_their_bonds": {"C to 1 Ir (×2); O to 1 Ir (×2)": 3}}, "known_errors": ["Against 9 binding energies of H, O and small molecules on Ru, Rh and Ir, derived from measurements, the mean absolute error was 0.33 eV (29% of the mean size) in rev-vdW-DF2, 0.49 (43%) in r²SCAN+rVV10, 0.33 (29%) in optB88-vdW and 0.29 (25%) in RPBE. In rev-vdW-DF2, all of them were too strong. RPBE's error is mostly that of NH₃ and two alkanes, which it binds too weakly or not at all. In rev-vdW-DF2, 7 differences between them of over 0.2 eV (0.61 on average) were 25% off, and 100% had the right sign. So rev-vdW-DF2 missed our pass mark (0.2 eV and 25%, with differences under 50% off and 85% right in sign). Trends between faces are barely tested. No measured case had a halogen, a precursor or a large ligand, or was on Mo or a compound.", "That check is of clean faces. Among spectators only two values were checked, water's binding among O on Ru and CO's barrier to burning among O on Rh (with 0.44 of a layer, against the measured 0.5), and the mean absolute error was 0.18 eV (20% of the mean size) in rev-vdW-DF2, 0.33 (37%) in r²SCAN+rVV10, 0.18 (21%) in optB88-vdW and 0.27 (30%) in RPBE. These are too few for a pass.", "A lower arrangement may exist. A fragment that is no step's reactant has seldom had such a start.", "Of 161 random states and tops on covered faces, a search twice as long from another seed found one lower by over 0.1 eV for 29 (18%), by 1.12 eV at most, and only a higher one for 25. It found one for 1 of the 2 that had none.", "In 14 random cases with no spin in the narrower cells, VASP's r²SCAN+rVV10 gave the saddles' heights over their two ends within 0.008 eV of this program's on average (1.0% of their mean size), and 0.04 eV at worst."], "search": "The learned potential PET-MAD relaxed 56 starts, and then 32 changes to the lowest. The starts brought the free molecule down onto the layer or into a hole in it, or took its poses from the clean face, so a lower form may lie behind a barrier. Another learned potential relaxed the lowest again. DFT relaxed 5 of the proposed structures.", "reaction": "N2O(g) → N2O*", "its_energy_eV": {"covered": {"rev-vdW-DF2": -0.44, "r²SCAN+rVV10": -0.73, "optB88-vdW": -0.47, "RPBE": 0.93, "range": "1.66 eV, 258% of their mean size (0.29 eV without RPBE)", "signs": "differ, but only by RPBE's"}, "clean": {"rev-vdW-DF2": -0.56, "r²SCAN+rVV10": -0.74, "optB88-vdW": -0.59, "RPBE": 0.26}}, "rise_from_the_clean_face_eV": {"rev-vdW-DF2": 0.12, "r²SCAN+rVV10": 0.01, "optB88-vdW": 0.12, "RPBE": 0.67, "range": "0.66 eV, 287% of their mean size (0.11 eV without RPBE)", "signs": "too near zero to tell"}, "entrance": "PET-MAD pressed the molecule through the layer onto the slab and lifted it off in several ways, and DFT relaxed only the highest point of the lowest one or two, with the height of its centre held and springs that keep its bonds from stretching far, which can raise it. A point whose layer then moved by over 0.8 Å is passed over, so the easiest way in may be lower. It lay 6.5 Å from the slab, and at -0.04 eV against the free molecule in rev-vdW-DF2. So no clear barrier over the gas was seen, but the potential may hide one further in.", "in_rev-vdW-DF2": {"bonded": "N to 1 Ir; O to 1 Ir", "bonded_on_the_clean_face": "N to 1 Ir; O to 1 Ir", "bonds_to_the_slab_Å": {"N1–Ir(s)": [1.99], "O3–Ir(s)": [2.05]}, "own_bonds_Å": {"N1–N2": 1.21, "N2–O3": 1.36}, "bader_charge_e": -0.64, "bader_charges_e": {"N1": -0.29, "N2": 0.18, "O3": -0.53}, "work_function_eV": {"the_layer_alone": 6.14, "with_it": 6.22}, "wavenumbers_cm-1": "143 175 193 344 412 423 596 733 1532", "to_the_nearest_spectators_Å": ["O3–H(l) 2.30", "N1–H(l) 2.51", "O3–F(l) 3.18"], "structure_Å": "N1 0.00 0.00 1.95; N2 0.52 -0.89 2.58; O3 1.16 -1.94 2.00; Ir(s) -0.14 0.29 -0.01; Ir(s) 1.25 -2.07 -0.05; H(l) -0.04 -3.81 2.60; H(l) 0.04 2.43 2.59; F(l) 3.84 -1.35 3.60"}, "notes": ["Some of the clean face's values are from a cell of another width."], "run_times": ["a search for a fragment's layers with the learned potential PET-MAD (234 atoms): 5,997 s on 16 vCPUs (AMD EPYC).", "anneals by molecular dynamics, and relaxations with a learned potential, and not DFT (192 atoms): 169 s on one shared H100.", "relaxations with a learned potential, and not DFT, 2 runs (192 to 195 atoms): 2 to 3 s each on one shared H100.", "rev-vdW-DF2 relaxation of a slab in our DFT code, 9 runs (192 to 195 atoms): 375 to 1,152 s each on 16 vCPUs (AMD EPYC, Intel Xeon).", "a run of our DFT code that needed more memory, 4 runs (192 to 195 atoms): 285 to 481 s each on 16 vCPUs (AMD EPYC).", "a run of our DFT code that needed more memory (192 atoms): 1,212 s on 32 vCPUs (AMD EPYC).", "rev-vdW-DF2 single point on a slab in our DFT code, with a search for lower electronic states (192 atoms): 1,584 s on 60 vCPUs (Intel Xeon).", "a search for a fragment's poses with the learned potential PET-MAD (153 atoms): 1,184 s on 16 vCPUs (AMD EPYC).", "a search for a fragment's poses among spectators with the learned potential PET-MAD (195 atoms): 1,873 s on 16 vCPUs (Intel Xeon).", "rev-vdW-DF2 single point on a slab in our DFT code, with a search for lower electronic states, 3 runs (192 to 195 atoms): 760 to 1,171 s each on 32 vCPUs (AMD EPYC).", "r²SCAN+rVV10 single point on a slab in our DFT code, with a search for lower electronic states, 4 runs (192 to 195 atoms): 758 to 1,747 s each on 16 vCPUs (AMD EPYC).", "optB88-vdW single point on a slab in our DFT code, with a search for lower electronic states, 4 runs (192 to 195 atoms): 296 to 681 s each on 16 vCPUs (AMD EPYC, Intel Xeon).", "RPBE single point on a slab in our DFT code, with a search for lower electronic states, 4 runs (192 to 195 atoms): 229 to 621 s each on 16 vCPUs (AMD EPYC, Intel Xeon).", "rev-vdW-DF2 single point on a slab in our DFT code, with a search for lower electronic states, 2 runs (192 atoms): 143 to 203 s each on 16 vCPUs (AMD EPYC).", "rev-vdW-DF2 force constants of an adsorbate by finite differences in our DFT code (195 atoms): 4,819 s on 16 vCPUs (Intel Xeon).", "rev-vdW-DF2 relaxation with a molecule's height held in our DFT code, with the learned potential PET-MAD choosing the steps, 2 runs (195 atoms): 378 to 402 s each on 16 vCPUs (Intel Xeon)."]}